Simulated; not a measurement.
{"series": "N replaced by 3 X (6.0 per nm², or 1/2 for each (1×1) cell of the unreconstructed face), on bare VN(100)", "what_changes": "the halogen X", "about": "These values are gathered from the members' own records, and the series may have further members that aren't given here. A pair of members is compared in the methods that have both. The methods disagree on it if two put it in opposite orders, each by more than any stated margin, and it's otherwise too close to tell if one is within that margin. Signs are counted likewise. A percentage is null where the mean size is within the margin. Agreement between methods doesn't show that they're right.", "quantities": [{"quantity": "the mean energy of N(surface) + 3 HX(g) → 3 X(surface) + NH₃(g), in eV", "methods_and_checks": ["r²SCAN+rVV10, on the lowest structures that a search on learned potentials and DFT's relaxations found. A mean or a change counts from the starting surface. RPBE and rev-vdW-DF2 are single points on the r²SCAN+rVV10 structures and lattice, and of those only rev-vdW-DF2 has dispersion. The cell keeps the untreated lattice, so a modified layer can be strained. Energies have no zero-point, thermal or spin–orbit terms, and none is a barrier. These values haven't been checked against measurements."], "members": [{"member": "F", "note": "Back bonds broken in the cell, besides those of the atoms that were exchanged: 2. Added atoms that lie beneath a neighbour: 0. Atoms other than H, N, O, S and halogens that lie over 1.2 Å from the starting places that they best match: 2 V (up to 3.3 Å; 2 lifted by over 1.5 Å, and at most 2.6). Its own record lists a doubt.", "r²SCAN+rVV10": -3.28, "RPBE": -1.8, "rev-vdW-DF2": -1.98}, {"member": "Cl", "note": "Back bonds broken in the cell, besides those of the atoms that were exchanged: 7. Added atoms that lie beneath a neighbour: 5. Atoms other than H, N, O, S and halogens that lie over 1.2 Å from the starting places that they best match: 4 V (up to 6.3 Å; 4 lifted by over 1.5 Å, and at most 3.9). New bonds among the surface's own atoms: 2 V–N. Its own record lists a doubt.", "r²SCAN+rVV10": -2.36, "RPBE": -0.69, "rev-vdW-DF2": -1.4}], "agreement": {"margin": 0.03, "all methods": {"on_each_member's_sign": {"agree": 2, "disagree": 0}, "on_each_pair's_order": {"agree": 1, "disagree": 0}}, "RPBE against r²SCAN+rVV10": {"on_each_member's_sign": {"agree": 2, "disagree": 0}, "on_each_pair's_order": {"agree": 1, "disagree": 0}, "mean_difference": 1.57, "mean_absolute_difference_as_percent_of_the_mean_size": 55.9, "mean_absolute_difference_in_changes_between_members_as_percent_of_their_mean_size": 20.7}, "rev-vdW-DF2 against r²SCAN+rVV10": {"on_each_member's_sign": {"agree": 2, "disagree": 0}, "on_each_pair's_order": {"agree": 1, "disagree": 0}, "mean_difference": 1.13, "mean_absolute_difference_as_percent_of_the_mean_size": 40.1, "mean_absolute_difference_in_changes_between_members_as_percent_of_their_mean_size": 37.0}}}, {"quantity": "the change of the work function, in eV", "methods_and_checks": ["r²SCAN+rVV10, on the lowest structures that a search on learned potentials and DFT's relaxations found. A mean or a change counts from the starting surface. RPBE and rev-vdW-DF2 are single points on the r²SCAN+rVV10 structures and lattice, and of those only rev-vdW-DF2 has dispersion. The cell keeps the untreated lattice, so a modified layer can be strained. Energies have no zero-point, thermal or spin–orbit terms, and none is a barrier. These values haven't been checked against measurements. A rebuilt layer's shift of levels depends on the structure that its search ended in, which all the methods share. In 76 such layers a second search moved it by a mean 22% (0.24 eV) in r²SCAN+rVV10, and by up to 2 eV, with a change of sign. It moved 78 plain overlayers' shifts by a mean 4%, and seven of those by 0.05 to 0.5 eV."], "members": [{"member": "F", "note": "Its own record lists a doubt.", "r²SCAN+rVV10": 2.02, "RPBE": 1.56, "rev-vdW-DF2": 1.36}, {"member": "Cl", "note": "Its own record lists a doubt.", "r²SCAN+rVV10": 2.13, "RPBE": 1.93, "rev-vdW-DF2": 1.6}], "agreement": {"margin": 0.03, "all methods": {"on_each_member's_sign": {"agree": 2, "disagree": 0}, "on_each_pair's_order": {"agree": 1, "disagree": 0}}, "RPBE against r²SCAN+rVV10": {"on_each_member's_sign": {"agree": 2, "disagree": 0}, "on_each_pair's_order": {"agree": 1, "disagree": 0}, "mean_difference": -0.33, "mean_absolute_difference_as_percent_of_the_mean_size": 15.9, "mean_absolute_difference_in_changes_between_members_as_percent_of_their_mean_size": 236.4}, "rev-vdW-DF2 against r²SCAN+rVV10": {"on_each_member's_sign": {"agree": 2, "disagree": 0}, "on_each_pair's_order": {"agree": 1, "disagree": 0}, "mean_difference": -0.595, "mean_absolute_difference_as_percent_of_the_mean_size": 28.7, "mean_absolute_difference_in_changes_between_members_as_percent_of_their_mean_size": 118.2}}}, {"quantity": "the energy to take off VX(g), in eV", "methods_and_checks": ["r²SCAN+rVV10. Each value is one local removal from the lowest structure that a search found, with ligands from within 5 Å. What stays behind was only relaxed, so a value is an upper bound, and can jump by several eV between members with the atom that was within reach and how well its hole heals. All the methods share those structures, so their agreement doesn't make such a jump a trend in etching. None has been checked against a measurement. RPBE and rev-vdW-DF2 are single points on the r²SCAN+rVV10 structures and lattice, and of those only rev-vdW-DF2 has dispersion. The cell keeps the untreated lattice, so a modified layer can be strained. Energies have no zero-point, thermal or spin–orbit terms, and none is a barrier."], "members": [{"member": "F", "note": "Bonds cut: 3 V–F and 1 V–N. It had 1 of its 1 ligand already. Its own record lists a doubt.", "r²SCAN+rVV10": 5.69, "RPBE": 3.96, "rev-vdW-DF2": 4.56}, {"member": "Cl", "note": "Bonds cut: 4 V–Cl and 1 V–N. It had 1 of its 1 ligand already. Its own record lists a doubt.", "r²SCAN+rVV10": 5.35, "RPBE": 3.9, "rev-vdW-DF2": 4.9}], "agreement": {"margin": 0.03, "all methods": {"on_each_member's_sign": {"agree": 2, "disagree": 0}, "on_each_pair's_order": {"agree": 0, "disagree": 1}}, "RPBE against r²SCAN+rVV10": {"on_each_member's_sign": {"agree": 2, "disagree": 0}, "on_each_pair's_order": {"agree": 1, "disagree": 0}, "mean_difference": -1.59, "mean_absolute_difference_as_percent_of_the_mean_size": 28.8, "mean_absolute_difference_in_changes_between_members_as_percent_of_their_mean_size": 82.4}, "rev-vdW-DF2 against r²SCAN+rVV10": {"on_each_member's_sign": {"agree": 2, "disagree": 0}, "on_each_pair's_order": {"agree": 0, "disagree": 1}, "mean_difference": -0.79, "mean_absolute_difference_as_percent_of_the_mean_size": 14.3, "mean_absolute_difference_in_changes_between_members_as_percent_of_their_mean_size": 200.0}}}]}